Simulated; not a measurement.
{"formula": "MnNiAl12", "space_group": "Amm2", "property": "relaxed structure and formation energy", "method": {"name": "r²SCAN", "program": "dft", "known_error": "On magnetic metals in our tests, it missed measured formation enthalpies by 0.08 eV per atom and volumes by 2% on average. Its competing phases and elements may have used any of our builds. Put on one zero, their energies agreed within 0.13 meV per atom in nine of ten, but about one magnetic run in fifty ended in another state."}, "notes": ["A learned potential took the relaxation's first steps, and DFT finished it. No distortion of lower symmetry was looked for, except any that an order of spins or orbitals brings, so the crystal may be unstable against one.", "The hull is built from a list of measured and predicted phases of these elements, in the same method. Most of those were relaxed by a learned potential and then loosely by DFT, which in a few left the potential's cell as it was.", "In our tests the cohesive energies of 22 transition metals missed by 0.4 eV per atom on average, and a compound carries its elements' errors in proportion.", "The states at the Fermi level are averaged over about 0.1 eV.", "A label such as Al1 counts that element's sites, in the structure's order.", "The formation energy is relative to antiferromagnetic δ-Mn (lower in r²SCAN than its usual form), ferromagnetic fcc Ni and fcc Al.", "Our list of phases has no other structure of this formula, so none was compared.", "r²SCAN can give a metal moments that are too large, or that the real one lacks, and can choose the wrong order."], "values": {"formation_energy_eV_per_atom": -0.14, "energy_above_hull_meV_per_atom": 44, "cohesive_energy_eV_per_atom": 3.78, "band_gap_eV": 0.0, "states_at_fermi_level_per_eV_per_atom": 0.34, "unenhanced_sommerfeld_coefficient_mJ_per_K2_per_mol_of_atoms": 0.81, "density_g_per_cm3": 3.46, "volume_Å3_per_atom": 15.0, "magnetic_order": "antiferromagnetic", "kind_of_order_is_decided_in_this_method": true, "net_moment_μB_per_formula_unit": 0.0, "dimensions_of_bonding": 3, "is_polar": true, "nearest_neighbours_Å": {"Mn–Al": 2.45, "Ni–Al": 2.46}, "neighbours": {"Mn": "10 Al at 2.45 to 2.62 Å", "Ni": "10 Al at 2.46 to 2.61 Å", "Al1": "1 Mn at 2.45 Å and 10 Al at 2.56 to 2.94 Å", "Al2": "1 Ni at 2.46 Å and 10 Al at 2.56 to 2.96 Å", "Al3": "2 Mn at 2.52 and 2.62 Å and 9 Al at 2.68 to 2.94 Å", "Al4": "2 Ni at 2.52 and 2.61 Å and 9 Al at 2.72 to 2.96 Å", "Al5": "1 Ni at 2.56 Å, 1 Mn at 2.57 Å and 9 Al at 2.66 to 2.92 Å"}, "lowest_mixture_of_other_formulas": [{"formula": "Al", "share_of_atoms": 0.405}, {"formula": "Mn3Al10", "space_group": "P6_3/mmc", "share_of_atoms": 0.309, "formation_energy_eV_per_atom": -0.214, "structure_is_from": "the Materials Project"}, {"formula": "NiAl3", "space_group": "Pnma", "share_of_atoms": 0.286, "formation_energy_eV_per_atom": -0.412, "structure_is_from": "the Materials Project"}], "energy_above_that_mixture_meV_per_atom": 44}, "structure": {"cell": {"a": 8.714, "b": 7.445, "c": 6.473}, "sites": [["Mn", "2a", 0, 0, 0], ["Ni", "2b", 0.5, 0, 0.0672], ["Al", "4c", 0.1508, 0, 0.6803], ["Al", "4c", 0.3481, 0, 0.3875], ["Al", "4d", 0, 0.18, 0.3304], ["Al", "4e", 0.5, 0.1826, 0.7387], ["Al", "8f", 0.2511, 0.1789, 0.0305]], "relaxed_in": "r²SCAN", "before_relaxation": {"source": "a guess, made by putting other elements into another crystal's structure, and relaxing or resizing it with learned potentials", "space_group": "Amm2", "cell": {"a": 8.731, "b": 7.442, "c": 6.418}, "sites": [["Mn", "2a", 0, 0, 0], ["Ni", "2b", 0.5, 0, 0.0668], ["Al", "4c", 0.1485, 0, 0.6808], ["Al", "4c", 0.3486, 0, 0.3888], ["Al", "4d", 0, 0.1813, 0.3287], ["Al", "4e", 0.5, 0.1835, 0.739], ["Al", "8f", 0.2495, 0.178, 0.0311]]}}, "notes_on_the_results": {"notes": ["The relaxed crystal is itself among the listed phases, one built by analogy with a form of MnFeAl₁₂."]}, "run_times": {"relaxation_and_ground_state": ["The learned potential PET-OMat, first guess at the structure, which DFT may not use (14 atoms): 10 s on 4 vCPUs (AMD EPYC).", "r²SCAN single point, 6 runs (14 atoms): from 11 s (144 k-points, light settings) to 27 s (144 k-points, spin-polarised, light settings) on 4 vCPUs (AMD EPYC), summing to 1.9 min.", "r²SCAN single point, 14 runs (spin-polarised): from 9 s (14 atoms, 192 k-points, light settings) to 44 s (28 atoms, 240 k-points) on 16 vCPUs (AMD EPYC), summing to 5.2 min.", "r²SCAN relaxation, 6 runs (spin-polarised): from 19 s (14 atoms, 192 k-points, 5 steps) to 63 s (28 atoms, 240 k-points, 5 steps) on 16 vCPUs (AMD EPYC), summing to 3.6 min.", "r²SCAN single point with band energies (28 atoms, 240 k-points, bands at 108 k-points, spin-polarised): 83 s on 16 vCPUs (AMD EPYC).", "Together these used 2.9 vCPU-hours."]}}